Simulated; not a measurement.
{"formula": "Ca5Si2O8(CO3)", "space_group": "P2_1/c", "property": "orbital make-up of the electronic states", "method": {"name": "r²SCAN, with Löwdin's projections of the states", "program": "our DFT code", "known_error": "In our tests on 61 crystals, our DFT code and VASP agreed within 0.05 eV on a centre and 1 point on a share nine times in ten, but another choice of orbitals often changes a share by 10 to 60% of itself, and typically moves a centre by 0.1 eV, or by 0.3 for an early metal's d and 0.7 for a metal's p."}, "notes": ["Our DFT code projects the states on free atoms' orbitals, made orthogonal by Löwdin's method, and our own script averages over energy, so counts and shares are approximate.", "A shell's centre is the mean energy of the middle 80% of its filled states, over all its element's atoms, and its marks are the means around their 10% and 90% points. Its count includes its share of the bonds, so a formally empty shell has one too.", "What a shell has below the lowest energy that is counted, as in the 2s bands of N, O and F, is left out, so its count can be short.", "Energies are from the valence-band top, and states are counted down to −12 eV. A shell may have gaps between its marks, so its centre is a mean and needn't be a level. Weight in a distant band can pull a mark far out, and the centre too.", "The shares of the highest filled and the lowest empty state are means over any states that are degenerate with them. Those within 0.3 eV can differ, since a flatter band nearby can outweigh that state.", "The rest of the states lies in shells that aren't named, such as most elements' outer s, or in no orbital, as between the atoms. At the lowest empty state it is so large that the named shells are a poor description. Most metals' empty p shells aren't projected on, so their neighbours' counts and shares take in part of that weight.", "The empty d shell of Ca is projected on for the shares, and not for the counts.", "The d shell of Ca is wide enough to take in part of the neighbours' states, so its weight in the filled states can be too high.", "The remaining notes are on the crystal's structure and ground state.", "The gap in r²SCAN is typically 20 to 30% too narrow, by our tests."], "structure": {"cell": {"a": 14.145, "b": 6.687, "c": 10.456, "beta": 101.35}, "sites": [["Ca", "4e", 0.0445, 0.0608, 0.2602], ["Ca", "4e", 0.111, 0.7418, 0.0323], ["Ca", "4e", 0.3262, 0.0082, 0.1333], ["Ca", "4e", 0.3308, 0.0086, 0.5458], ["Ca", "4e", 0.4264, 0.6599, 0.3595], ["Si", "4e", 0.1044, 0.2497, 0.0266], ["Si", "4e", 0.4434, 0.223, 0.3666], ["C", "4e", 0.2196, 0.6994, 0.3114], ["O", "4e", 0.0305, 0.1617, 0.8991], ["O", "4e", 0.0337, 0.1523, 0.6162], ["O", "4e", 0.1288, 0.7181, 0.2924], ["O", "4e", 0.1653, 0.0686, 0.1095], ["O", "4e", 0.17, 0.0766, 0.4769], ["O", "4e", 0.2638, 0.6974, 0.2141], ["O", "4e", 0.2703, 0.688, 0.4289], ["O", "4e", 0.3887, 0.1667, 0.7349], ["O", "4e", 0.4031, 0.505, 0.8607], ["O", "4e", 0.418, 0.1641, 0.9948], ["O", "4e", 0.4406, 0.7415, 0.1265]], "relaxed_in": "r²SCAN", "starting_structure": "a measured one from the Crystallography Open Database"}, "values": {"filled_shells": {"Si 3p": {"electrons_per_atom": 0.9, "centre_eV": -3.63, "lower_mark_eV": -4.2, "upper_mark_eV": -2.4}, "C 2p": {"electrons_per_atom": 1.4, "centre_eV": -6.48, "lower_mark_eV": -6.9, "upper_mark_eV": -6.0}, "O 2p": {"electrons_per_atom": 5.2, "centre_eV": -2.38, "lower_mark_eV": -5.7, "upper_mark_eV": -0.6}}, "shares_within_0.3_eV_of_the_valence_band_top_percent": {"O 2p": 94, "Ca 3d": 4, "the rest": 1}, "shares_within_0.3_eV_of_the_conduction_band_bottom_percent": {"C 2p": 39, "Ca 3d": 26, "O 2p": 22, "Si 3p": 1, "the rest": 12}, "shares_of_the_highest_filled_state_percent": {"O 2p": 96, "Ca 3d": 3, "the rest": 1}, "shares_of_the_lowest_empty_state_percent": {"Ca 3d": 9, "O 2p": 3, "C 2p": 3, "Si 3p": 1, "the rest": 84}}, "ground_state": {"method": "r²SCAN", "program": "our DFT code", "energy_above_hull_meV_per_atom": 0, "magnetic_order": "none"}, "run_times": {"this_property": ["Our DFT code, r²SCAN single point with density of states, 2 runs (76 atoms, 36 k-points, 216-point k-mesh for the density of states): 6.7 to 7.7 min each on 16 vCPUs (AMD EPYC).", "Of these, the runs added for the analysis of the shells (methods run: r²SCAN) used 1.8 vCPU-hours.", "Of these, the runs added for the analysis of the band edges (methods run: r²SCAN) used 2.1 vCPU-hours.", "A calculation may also rest on runs that weren't added for it."]}}